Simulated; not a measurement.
{"formula": "Y3Ni7As4", "space_group": "C2/m", "property": "Bader charges", "method": {"name": "r²SCAN, with Bader's analysis of the density", "program": "our DFT code", "known_error": "In our tests on over 100 crystals, our DFT code's and VASP's mean charges of an element differed by 0.01 e in the median, and by about 0.3 e at most, in perchlorates, where our DFT code's match a calculation with all the electrons."}, "notes": ["Sites are numbered by element in the order of the structure's list, and are given only where an element's atoms differ by 0.05 e or more.", "A Bader charge is not an oxidation state: in a salt it's usually smaller, and in an alloy it also counts how the atoms share the space.", "Our own script averages the atoms' charges, and gives any maximum of the density on a bond between two like atoms of a non-metal or metalloid to those atoms.", "Electrons between the atoms, as in an electride, count as an atom's unless the density has a maximum there."], "structure": {"cell": {"a": 14.783, "b": 3.938, "c": 8.928, "beta": 125.69}, "sites": [["Y", "2a", 0, 0, 0], ["Y", "4i", 0.322, 0, 0.3336], ["Ni", "2c", 0, 0, 0.5], ["Ni", "4i", 0.1389, 0, 0.4018], ["Ni", "4i", 0.3101, 0, 0.973], ["Ni", "4i", 0.4969, 0, 0.7151], ["As", "4i", 0.1127, 0, 0.8279], ["As", "4i", 0.3353, 0, 0.7176]], "relaxed_in": "r²SCAN", "starting_structure": "a calculated one from the Alexandria database"}, "values": {"mean_charges_e": {"Y": 1.7, "Ni": -0.22, "As": -0.88}, "charges_of_unlike_sites_e": {"Ni1": -0.33, "Ni2": -0.25, "Ni3": -0.16, "Ni4": -0.21, "As1": -0.77, "As2": -1.0}, "mean_basin_volumes_Å3": {"Y": 14.0, "Ni": 13.3, "As": 19.0}}, "ground_state": {"method": "r²SCAN", "program": "our DFT code", "energy_above_hull_meV_per_atom": 79, "magnetic_order": "none"}, "run_times": {"this_property": ["Our DFT code, r²SCAN single point with Bader charges (14 atoms, 432 k-points): 58 s on 16 vCPUs (Intel Xeon)."]}}